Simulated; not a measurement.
{"formula": "YCuGe", "space_group": "P6_3/mmc", "property": "optical response and colour of a metal", "method": {"name": "r²SCAN", "program": "dft", "known_error": "In our tests on 21 metals, its reflectance near 633 nm missed the measured one by 4 percentage points in the median, but by 19 to 28 in copper, TiN and AuAl₂, and in an earlier test by 38 in VN."}, "notes": ["The spectrum is that of independent particles, without local fields or spin–orbit coupling. The free electrons' damping isn't calculated, but taken as 0.1 eV. The transitions between bands are smeared by 0.1 eV, and their lifetimes, which would smooth peaks and dips, are left out.", "A reflectance is a flat surface's at normal incidence, and the colour is that of its mirror reflection in daylight. They and ε are means over polarisations. The film is free-standing and has that mean ε, and the sunlight is AM1.5G. The sphere is far smaller than the wavelength, and a value for a range is a mean over photon energy.", "r²SCAN puts the filled d bands of Cu too high, so any transitions from them begin too low, in a true metal by some tenths of an eV.", "The lowest plasmon is taken as the first energy at which ε₁ rises through zero with an ε₂ under 2, or under 5 if that zero is sharp. The strongest peak of energy loss can lie far higher. Over 8 eV ε₁ often grazes zero, so the plasmon can be many eV wide, and another zero could have counted. Its energy hasn't been tested against measurement."], "caution": "The crystal's structure or ground state is in some doubt; see the notes after the results.", "values": {"unscreened_plasma_energy_of_free_electrons_eV": 2.65, "least_unscreened_plasma_energy_over_polarisations_eV": 1.8, "polarisation_of_plasmon_and_onset": "across c", "lowest_plasmon_eV": 14.72, "interband_onset_eV": null, "reflectance_percent": {"450 nm": 36, "550 nm": 49, "633 nm": 60, "650 nm": 61}, "permittivity_at_633_nm": {"ε1": -7.1, "ε2": 18}, "interband_ε2": {"0.5 eV": 7.1, "0.75 eV": 5.8, "1 eV": 43, "1.25 eV": 43, "1.5 eV": 23, "2 eV": 16, "3 eV": 8.6, "5 eV": 9.6}, "plasmonic_quality_−ε1/ε2_at_633_nm": 0.4, "colour_CIELAB": {"L*": 76, "a*": 6, "b*": 16, "C*": 16}, "sunlight_absorbed_by_an_opaque_piece_percent": 47, "daylight_through_a_10_nm_film_percent": 36, "width_of_hyperbolic_range_eV": 0.2, "absorption_of_a_small_sphere_in_water_um2_per_um3": {"400 to 700 nm": 20, "700 to 1350 nm": 3.9}, "mean_interband_ε2_from_800_to_2500_nm": 26}, "structure": {"cell": {"a": 4.181, "c": 7.581}, "sites": [["Y", "2a", 0, 0, 0], ["Cu", "2c", "1/3", "2/3", 0.25], ["Ge", "2d", "1/3", "2/3", 0.75]], "relaxed_in": "r²SCAN", "starting_structure": "a calculated one from the Open Quantum Materials Database"}, "ground_state": {"method": "r²SCAN", "program": "dft", "energy_above_hull_meV_per_atom": 0, "magnetic_order": "none"}, "notes_on_the_results": {"notes": ["The free electrons' plasma energy is 2.65 eV (3.0 across c and 1.8 along c). The plasmon is given for light polarised across c, where the crystal conducts best. That polarisation's ε₁ first rises through zero at 0.60 eV, but with an ε₂ of 7.1 that is too damped to count as a plasmon. The lowest zero that is sharp, or has little loss, is the plasmon at 14.72 eV.", "Up to 8 eV, the mean ε₂ of the transitions between bands has local peaks of 59 at 1.1 eV and 11 at 3.7 eV. For light polarised across c, the ε₂ of the transitions between bands is already over 1 at 0.3 eV, the lowest energy that is looked at, so no onset is given. A clear window, in which it stays under 1 just above the plasmon, is looked for only where the plasmon lies under 5 eV.", "At 633 nm, depending on the polarisation, it reflects 63% across c and 55% along c, a contrast of 8 points.", "Between 0.5 and 5 eV, a small sphere of it in water absorbs with its most prominent peak at 2.42 eV, where its cross-section for each volume is 26 μm² per μm³ and ε is −0.44 + 8.9i. By 5 eV that cross-section has risen further, to 49. The sphere's plasmon needs ε₁ near −3.5 and a small ε₂.", "From 0.32 eV to 0.52 eV the crystal is hyperbolic: ε₁ is negative for one polarisation and positive for another, and in both larger in size than ε₂. The loss matters least at 0.44 eV, where ε is −27 + 18i across c and 30 + 15i along c. Its lower end is set by the positive ε₁, and just beyond it ε is 14 + 17i along c. Its upper end is set by the negative ε₁, and just beyond it ε is −9.5 + 9.7i across c.", "The remaining notes are on the crystal's structure and ground state.", "The crystal's relaxation began in space group Pnma with 12 atoms in the primitive cell, and ended within 0.03 Å of the higher symmetry of space group P6_3/mmc.", "Learned potentials relaxed some other structures of this formula and put them higher, and DFT didn't calculate them, so one may still be lower."]}, "run_times": {"this_property": ["r²SCAN single point with independent-particle optics (6 atoms, 726 k-points, 90 bands, k·p interpolation between the k-points): 75 s on 4 vCPUs (Intel Xeon)."]}}